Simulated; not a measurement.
{"formula": "LaRhPdGa2", "space_group": "P4/nmm", "property": "plasma frequency and Fermi velocity", "method": {"name": "r²SCAN", "program": "The DFT code and BoltzTraP2 26.3.1", "known_error": "In our tests on 28 metals, its plasma frequencies missed the measured ones by 13% in the median and were mostly too high, most of all in the magnets Fe and FeSn, at 1.7 and 2.6 times the measured."}, "notes": ["BoltzTraP2 interpolated the bands from 276 irreducible k-points. The sums over the Fermi surface are at 300 K, without spin–orbit coupling. The plasma frequency is Drude's, unscreened. All electrons are taken to have one mean free path λ, which isn't calculated. Correlations that make electrons heavier are left out."], "values": {"plasma_frequency_eV": 3.96, "rms_fermi_velocity_1e5_m_per_s": 5.03, "resistivity_times_mean_free_path_1e-16_ohm_m2": 17.1, "lowest_plasma_frequency_eV": 3.08, "highest_plasma_frequency_eV": 4.33, "resistivity_times_mean_free_path_along_best_axis_1e-16_ohm_m2": 14.3, "resistivity_times_mean_free_path_along_worst_axis_1e-16_ohm_m2": 28.5}, "structure": {"origin_choice": 2, "cell": {"a": 4.362, "c": 10.067}, "sites": [["La", "2c", 0.25, 0.25, 0.2399], ["Rh", "2a", 0.75, 0.25, 0], ["Pd", "2c", 0.25, 0.25, 0.6302], ["Ga", "2b", 0.75, 0.25, 0.5], ["Ga", "2c", 0.25, 0.25, 0.8812]], "relaxed_in": "r²SCAN", "starting_structure": "a calculated one from the Open Quantum Materials Database"}, "ground_state": {"method": "r²SCAN", "program": "dft", "energy_above_hull_meV_per_atom": 0, "magnetic_order": "none"}, "notes_on_the_results": {"notes": ["The plasma frequency is 4.33 eV in the ab plane and 3.08 along c, with a root mean square of 3.96. On their own k-mesh, these sums have 0.45 states per eV and atom at the Fermi level.", "The resistivity times λ is 14.3 × 10⁻¹⁶ Ω m² in the ab plane and 28.5 along c, with a harmonic mean of 17.1."]}, "run_times": {"this_property": ["r²SCAN single point with band energies (10 atoms, 256 k-points, bands at 50 k-points): 20 s on 4 vCPUs (AMD EPYC).", "r²SCAN single point with band energies, 4 runs (10 atoms, 256 k-points): from 10 s (bands at 126 k-points) to 17 s (bands at 320 k-points) on 16 vCPUs (AMD EPYC), summing to 54 s.", "BoltzTraP2, band interpolation and Boltzmann transport, 3 runs (10 atoms, 9 bands): from 4 s (50 irreducible k-points) to 5 s (276 irreducible k-points) on 4 vCPUs (AMD EPYC), summing to 14 s.", "Together these used 17 vCPU-minutes."]}}